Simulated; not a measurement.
{"formula": "SiC", "space_group": "P6_3mc", "property": "a dopant's or impurity's charge states, levels and formation energy", "of": {"defect": "Re on Si's site", "site": ["Si", "2b", "1/3", "2/3", 0.2501]}, "series": ["Guests on Si's site in SiC (P6_3mc)", "Re on Si's site in different crystals"], "results": {"r²SCAN": {"method": {"name": "r²SCAN supercell at one k-point, searched from several starting structures in PBEsol, corrected for its size, and set against HSE06's band edges, with the energies of the states that are stable or nearly so from a larger supercell of 184 atoms", "program": "VASP 6.6.1 for the supercells and the alignment of the band edges, and our DFT code for the host's permittivities, gap in HSE06 and competing phases, with our own scripts for the search, the relaxations and the size correction", "known_error": "As it's run here, against 33 measured levels of 4d and 5d metals on a site (21 in Si or Ge), this method was 0.18 eV off on average, or 14% of the gap (35% at worst), and mostly too high, where guessing mid-gap is 26% off. Any that it didn't find in the gap (5) count as at its edge. That passed our mark. The tests of the method as it's run here weren't blind: the calculation, and our rules for which values count, were refined after results on those cases had been seen, though nothing was fitted to them. Formation energies were checked only for 8 interstitial 3d metals in Si, and were 0.43 eV (16%) from measured ones on average, and mostly too low.", "formation_energies": "They are VASP's, all lowered by 0.14 eV, which is our DFT code's difference from it on single points at a charge of +1, each with its own elements. That is because VASP's PAW files here are lighter."}, "values": {"host_band_gap_in_HSE06_eV": 3.14, "stable_charges": [3, 2, 1, 0, -1], "transition_levels": [{"charges": "+3/+2", "above_valence_band_eV": 0.05, "below_conduction_band_eV": 3.08}, {"charges": "+2/+1", "above_valence_band_eV": 0.39, "below_conduction_band_eV": 2.75}, {"charges": "+1/0", "above_valence_band_eV": 2.08, "below_conduction_band_eV": 1.06}, {"charges": "0/-1", "above_valence_band_eV": 2.67, "below_conduction_band_eV": 0.47}], "formation_energy_with_fermi_level_at_valence_band_top_eV": {"+3": 1.95, "+2": 2.01, "+1": 2.39, "0": 4.47, "-1": 7.14, "-2": 10.79}, "formation_energy_with_fermi_level_in_mid_gap_eV": 3.96, "growth_for_these_energies": {"favours_the_defect": "most", "chemical_potentials_from_elements_at_0_K_eV": {"Re": -0.13, "Si": -0.59}, "in_equilibrium_with": ["elemental C", "solid Re₂C from the Materials Project"]}, "unpaired_electrons": {"+3": 0, "+2": 1, "+1": 2, "0": 1, "-1": 0}, "capture_of_a_carrier": {"charge_before": 0, "captures": "hole", "zero_phonon_line_eV": 2.08, "relaxation_energy_eV": 0.25, "mean_phonon_energy_meV": 83, "huang_rhys_factor": 3.0, "classical_barrier_to_nonradiative_capture_eV": 3.32, "emission_peak_if_radiative_eV": 1.82, "emission_width_at_300_K_eV": 0.35}}, "bader_charges": {"method": "Bader's partition of r²SCAN's density in our DFT code, on VASP's structures and spins, in units of e. They are usually much smaller than formal charges.", "by_the_cell's_charge": {"+3": {"guest": 1.66, "atom_that_it_replaces": 2.88, "nearest_neighbours": [{"element": "C", "count": 4, "mean_charge": -2.14, "in_the_perfect_crystal": -2.89}]}, "+2": {"guest": 1.55, "atom_that_it_replaces": 2.88, "nearest_neighbours": [{"element": "C", "count": 4, "mean_charge": -2.25, "in_the_perfect_crystal": -2.89}]}, "+1": {"guest": 1.42, "atom_that_it_replaces": 2.88, "nearest_neighbours": [{"element": "C", "count": 4, "mean_charge": -2.37, "in_the_perfect_crystal": -2.89}]}, "0": {"guest": 1.22, "atom_that_it_replaces": 2.88, "nearest_neighbours": [{"element": "C", "count": 4, "mean_charge": -2.46, "in_the_perfect_crystal": -2.89}]}, "−1": {"guest": 1.03, "atom_that_it_replaces": 2.88, "nearest_neighbours": [{"element": "C", "count": 4, "mean_charge": -2.54, "in_the_perfect_crystal": -2.89}]}}}, "second_code": {"method": "Our DFT code repeated the stable states in r²SCAN as single points on VASP's structures and spins, with its own PAW files and its own energies of the elements. It then searched each for a lower electronic state, with the spin free and the atoms held. The structures, the band edges, any change in a larger supercell and any hydrogen-like estimate are taken from the first calculation, so those aren't checked.", "levels_above_valence_band": {"(+3/+2)": {"VASP_eV": 0.05, "dft_eV": 0.09, "difference_as_percent_of_the_gap": 1.2}, "(+2/+1)": {"VASP_eV": 0.39, "dft_eV": 0.43, "difference_as_percent_of_the_gap": 1.4}, "(+1/0)": {"VASP_eV": 2.08, "dft_eV": 2.11, "difference_as_percent_of_the_gap": 1.1}, "(0/−1)": {"VASP_eV": 2.67, "dft_eV": 2.69, "difference_as_percent_of_the_gap": 0.7}}, "formation_energy_from_the_elements_in_mid_gap": {"VASP_eV": 4.57, "dft_eV": 4.43, "difference_as_percent": -3.1}, "search_by_charge": {"+3": "It found no state more than 0.05 eV lower.", "+2": "It found no state more than 0.05 eV lower.", "+1": "It found no state more than 0.05 eV lower.", "0": "It found no state more than 0.05 eV lower.", "−1": "It found no state more than 0.05 eV lower."}}, "g0w0": {"method": "Our DFT code ran G₀W₀ from r²SCAN, without spin–orbit coupling, on the host's own cell, with a k-mesh of 6×6×2, and on the defect's closed shells, with the supercell's 96 sites and one k-point. A closed shell's quasiparticle gives the level with the atoms held, and our own code corrects that for the cell's size, taking its charge as a point. VASP's energy of the relaxation that follows is added where an electron leaves, and subtracted where one arrives. A level that takes several electrons at once is the mean of its steps. These levels weren't converged in the cell's size or checked against measurements, and a d or f level can depend strongly on the functional from which G₀W₀ starts.", "host's_gap_eV": 3.47, "levels": {"(+3/+2)": {"r²SCAN's_level_as_percent_of_HSE06's_gap": 2, "G₀W₀'s_level_above_its_valence_band_eV": 0.01, "as_percent_of_its_gap": 0, "steps": [{"from_charge": 3, "to_charge": 2, "G₀W₀'s_level_with_the_atoms_held_eV": 0.22, "r²SCAN's_relaxation_energy_eV": 0.25, "change_in_a_larger_supercell_eV": 0.04}]}, "(0/−1)": {"r²SCAN's_level_as_percent_of_HSE06's_gap": 85, "G₀W₀'s_level_above_its_valence_band_eV": 2.85, "as_percent_of_its_gap": 82, "steps": [{"from_charge": -1, "to_charge": 0, "G₀W₀'s_level_with_the_atoms_held_eV": 2.68, "r²SCAN's_relaxation_energy_eV": 0.22, "change_in_a_larger_supercell_eV": -0.05}]}}}}, "HSE06": {"method": {"name": "HSE06 supercell at one k-point, with the atoms relaxed from where r²SCAN left them after a search in PBEsol, and corrected for its size, with r²SCAN's changes of energy in a larger supercell of 184 atoms", "program": "Our DFT code, after the semilocal runs in VASP 6.6.1, with our own scripts for the search, the relaxations and the size correction", "known_error": "As it's run here, against 33 measured levels of 4d and 5d metals on a site (21 in Si or Ge), this method was 0.12 eV off on average, or 10% of the gap (32% at worst), and mostly too high, where guessing mid-gap is 26% off. Any that it didn't find in the gap (6) count as at its edge. That passed our mark. The tests of the method as it's run here weren't blind: the calculation, and our rules for which values count, were refined after results on those cases had been seen, though nothing was fitted to them."}, "values": {"host_band_gap_eV": 3.14, "stable_charges": [2, 1, 0, -1], "transition_levels": [{"charges": "+2/+1", "above_valence_band_eV": 0.24, "below_conduction_band_eV": 2.9}, {"charges": "+1/0", "above_valence_band_eV": 1.93, "below_conduction_band_eV": 1.21}, {"charges": "0/-1", "above_valence_band_eV": 2.61, "below_conduction_band_eV": 0.53}], "capture_of_a_carrier": {"charge_before": 0, "captures": "hole", "zero_phonon_line_eV": 1.93, "relaxation_energy_eV": 0.26, "mean_phonon_energy_meV": 86, "huang_rhys_factor": 3.1, "classical_barrier_to_nonradiative_capture_eV": 2.64, "emission_peak_if_radiative_eV": 1.67, "emission_width_at_300_K_eV": 0.37}}}, "DD-RSH-CAM": {"method": {"name": "DD-RSH-CAM supercell at one k-point, with the atoms relaxed from where r²SCAN left them after a search in PBEsol, and corrected for its size, with r²SCAN's changes of energy in a larger supercell of 184 atoms", "program": "Our DFT code, after the semilocal runs in VASP 6.6.1, with our own scripts for the search, the relaxations and the size correction", "known_error": "As it's run here, against 31 measured levels of 4d and 5d metals on a site (21 in Si or Ge), this method was 0.17 eV off on average, or 13% of the gap (32% at worst), and mostly too high, where guessing mid-gap is 25% off. Any that it didn't find in the gap (6) count as at its edge. That passed our mark. It gave no value for 2 more. The tests of the method as it's run here weren't blind: the calculation, and our rules for which values count, were refined after results on those cases had been seen, though nothing was fitted to them."}, "values": {"host_band_gap_eV": 3.34, "stable_charges": [2, 1, 0, -1], "transition_levels": [{"charges": "+2/+1", "above_valence_band_eV": 0.26, "below_conduction_band_eV": 3.07}, {"charges": "+1/0", "above_valence_band_eV": 2.08, "below_conduction_band_eV": 1.26}, {"charges": "0/-1", "above_valence_band_eV": 2.73, "below_conduction_band_eV": 0.6}], "capture_of_a_carrier": {"charge_before": 0, "captures": "hole", "zero_phonon_line_eV": 2.08, "relaxation_energy_eV": 0.26, "mean_phonon_energy_meV": 85, "huang_rhys_factor": 3.0, "classical_barrier_to_nonradiative_capture_eV": 3.21, "emission_peak_if_radiative_eV": 1.82, "emission_width_at_300_K_eV": 0.36}}}}, "agreement": "The functionals r²SCAN, HSE06 and DD-RSH-CAM agree that this defect can turn positive (a donor level) or negative (an acceptor level), but not on its charges: in r²SCAN it is stable at a charge of +3, +2, +1, 0 and −1; in HSE06 and DD-RSH-CAM at +2, +1, 0 and −1. A level counts here however deep it is, and needn't dope the crystal. Of the levels that can be compared, (+1/0) differs most: r²SCAN, HSE06 and DD-RSH-CAM put it 66%, 61% and 62% of the way up their gaps, and differ by 5% of the gap. These results aren't independent: the hybrids start from r²SCAN's structures and spins, or from each other's, and try no other charge, and r²SCAN takes HSE06's band edges.", "formation_energy_from_the_elements_in_mid_gap": {"about": "The guest comes from its element at 0 K, and any atom that it replaces returns to its own, so no compound limits their chemical potentials. The Fermi level is in the middle of HSE06's gap, and each method has its own lowest charge there. The elements have r²SCAN's structures and magnetic orders in each method, but for weak moments and moves worth under 0.05 eV, and any change that r²SCAN found in a larger supercell is added in each. Unless it's noted otherwise, the r²SCAN and rev-vdW-DF2 values are VASP's, shifted by our DFT code's difference from it on single points in r²SCAN. The HSE06 value comes from the same code and supercells as its levels, with no dispersion forces. The rev-vdW-DF2 value comes from single points in VASP on r²SCAN's structures and spins, at each charge within 0.5 eV of the lowest in r²SCAN. HSE06's and rev-vdW-DF2's formation energies haven't been checked against measurements. HSE06's value rests on elemental Re, and a hybrid is poorly suited to a metal with partly filled d bands.", "r²SCAN": {"program": "VASP, shifted towards our DFT code", "charge": 1, "energy_eV": 4.43}, "HSE06": {"program": "our DFT code", "charge": 1, "energy_eV": 4.62, "by_charge_with_fermi_level_at_valence_band_top_eV": {"+2": 2.81, "+1": 3.05, "0": 4.98, "−1": 7.59}}, "rev-vdW-DF2": {"program": "VASP, shifted towards our DFT code", "charge": 1, "energy_eV": 4.74}, "agreement": {"on_the_sign": "they agree", "spread_eV": 0.31, "spread_as_percent_of_the_mean_size": 7}}, "explaining_quantities": {"about": "These are for the first supercell, and the charges that came out stable, except those whose energy is only an estimate. Each functional relaxes from the last one's structure, and stops once it's predicted to gain under 8 meV more (16 in r²SCAN, after its first step), so distances may be a few hundredths of an Å off its own minimum, or still the last one's. One k-point can split bonds that should be equal, by as much as 6% for a soft centre in a narrow gap, and so a splitting of that size doesn't show a real distortion. A guest's move off its site may be false too. Orbitals are Kohn–Sham ones at the supercell's one k-point, which misses the band edges, and count from that functional's own valence-band top with no correction for the cell's charge, so they aren't transition levels. The nearest atoms needn't all be bonded.", "host_band_edges_on_r²SCAN's_structure_with_the_mean_potentials_aligned": {"r²SCAN": {"valence_band_top_eV": 0.0, "conduction_band_bottom_eV": 2.61}, "HSE06": {"valence_band_top_eV": -0.48, "conduction_band_bottom_eV": 2.66}}, "host_static_permittivity_in_r²SCAN_principal_values": [9.8, 9.8, 10.4], "r²SCAN": {"moments_and_shares": "within VASP's atomic spheres", "nearest_atoms_of_the_replaced_atom_Å": {"C": [1.89, 1.89, 1.89, 1.89]}, "by_charge": {"+3": {"no_atom_moved_in_this_functional": true, "nearest_atoms_Å": {"C": [1.91, 1.92, 1.92, 1.92]}, "guest_off_its_site_Å": 0.01, "largest_move_of_a_host_atom_Å": 0.09, "the_cell's_moment_μB": 0, "highest_filled_orbital": {"eV": -0.35, "percent_on_the_guest": 3}, "lowest_empty_orbital": {"eV": 0.46, "percent_on_the_guest": 61}}, "+2": {"no_atom_moved_in_this_functional": true, "nearest_atoms_Å": {"C": [1.94, 1.94, 1.95, 1.95]}, "guest_off_its_site_Å": 0.01, "largest_move_of_a_host_atom_Å": 0.07, "the_cell's_moment_μB": 1, "moment_on_the_guest_μB": 0.75, "highest_filled_orbital": {"eV": 0.21, "percent_on_the_guest": 59}, "lowest_empty_orbital": {"eV": 0.52, "percent_on_the_guest": 62}}, "+1": {"no_atom_moved_in_this_functional": true, "nearest_atoms_Å": {"C": [1.97, 1.98, 1.98, 1.98]}, "guest_off_its_site_Å": 0.0, "largest_move_of_a_host_atom_Å": 0.09, "the_cell's_moment_μB": 2, "moment_on_the_guest_μB": 1.49, "highest_filled_orbital": {"eV": 0.35, "percent_on_the_guest": 61}, "lowest_empty_orbital": {"eV": 1.8, "percent_on_the_guest": 74}}, "0": {"nearest_atoms_Å": {"C": [1.99, 2.01, 2.02, 2.02]}, "guest_off_its_site_Å": 0.06, "largest_move_of_a_host_atom_Å": 0.16, "the_cell's_moment_μB": 1, "moment_on_the_guest_μB": 0.81, "highest_filled_orbital": {"eV": 1.68, "percent_on_the_guest": 76}, "lowest_empty_orbital": {"eV": 2.14, "percent_on_the_guest": 76}}, "-1": {"nearest_atoms_Å": {"C": [2.02, 2.04, 2.04, 2.04]}, "guest_off_its_site_Å": 0.08, "largest_move_of_a_host_atom_Å": 0.21, "the_cell's_moment_μB": 0, "highest_filled_orbital": {"eV": 1.99, "percent_on_the_guest": 77}, "lowest_empty_orbital": {"eV": 2.79, "percent_on_the_guest": 45}}}}, "HSE06": {"moments_and_shares": "Hirshfeld's and Voronoi's, in our DFT code", "nearest_atoms_of_the_replaced_atom_Å": {"C": [1.89, 1.89, 1.89, 1.89]}, "by_charge": {"+2": {"nearest_atoms_Å": {"C": [1.92, 1.93, 1.93, 1.93]}, "guest_off_its_site_Å": 0.01, "largest_move_of_a_host_atom_Å": 0.08, "the_cell's_moment_μB": 1, "moment_on_the_guest_μB": 0.65, "highest_filled_orbital": {"eV": 0.14, "percent_on_the_guest": 36}, "lowest_empty_orbital": {"eV": 1.26, "percent_on_the_guest": 43}}, "+1": {"no_atom_moved_in_this_functional": true, "nearest_atoms_Å": {"C": [1.97, 1.98, 1.98, 1.98]}, "guest_off_its_site_Å": 0.0, "largest_move_of_a_host_atom_Å": 0.09, "the_cell's_moment_μB": 2, "moment_on_the_guest_μB": 1.36, "highest_filled_orbital": {"eV": 0.23, "percent_on_the_guest": 38}, "lowest_empty_orbital": {"eV": 2.5, "percent_on_the_guest": 47}}, "0": {"nearest_atoms_Å": {"C": [1.97, 2.0, 2.0, 2.0]}, "guest_off_its_site_Å": 0.05, "largest_move_of_a_host_atom_Å": 0.13, "the_cell's_moment_μB": 1, "moment_on_the_guest_μB": 0.71, "highest_filled_orbital": {"eV": 1.61, "percent_on_the_guest": 50}, "lowest_empty_orbital": {"eV": 2.96, "percent_on_the_guest": 47}}, "-1": {"nearest_atoms_Å": {"C": [2.0, 2.02, 2.02, 2.03]}, "guest_off_its_site_Å": 0.08, "largest_move_of_a_host_atom_Å": 0.2, "the_cell's_moment_μB": 0, "highest_filled_orbital": {"eV": 1.97, "percent_on_the_guest": 53}, "lowest_empty_orbital": {"eV": 3.36, "percent_on_the_guest": 15}}}}, "DD-RSH-CAM": {"moments_and_shares": "Hirshfeld's and Voronoi's, in our DFT code", "nearest_atoms_of_the_replaced_atom_Å": {"C": [1.89, 1.89, 1.89, 1.89]}, "by_charge": {"+2": {"nearest_atoms_Å": {"C": [1.92, 1.93, 1.93, 1.93]}, "guest_off_its_site_Å": 0.01, "largest_move_of_a_host_atom_Å": 0.08, "the_cell's_moment_μB": 1, "moment_on_the_guest_μB": 0.69, "highest_filled_orbital": {"eV": 0.03, "percent_on_the_guest": 33}, "lowest_empty_orbital": {"eV": 1.49, "percent_on_the_guest": 42}}, "+1": {"no_atom_moved_in_this_functional": true, "nearest_atoms_Å": {"C": [1.97, 1.98, 1.98, 1.98]}, "guest_off_its_site_Å": 0.0, "largest_move_of_a_host_atom_Å": 0.09, "the_cell's_moment_μB": 2, "moment_on_the_guest_μB": 1.4, "highest_filled_orbital": {"eV": 0.08, "percent_on_the_guest": 32}, "lowest_empty_orbital": {"eV": 2.83, "percent_on_the_guest": 45}}, "0": {"nearest_atoms_Å": {"C": [1.97, 2.0, 2.0, 2.0]}, "guest_off_its_site_Å": 0.05, "largest_move_of_a_host_atom_Å": 0.13, "the_cell's_moment_μB": 1, "moment_on_the_guest_μB": 0.73, "highest_filled_orbital": {"eV": 1.55, "percent_on_the_guest": 50}, "lowest_empty_orbital": {"eV": 3.27, "percent_on_the_guest": 46}}, "-1": {"nearest_atoms_Å": {"C": [2.01, 2.03, 2.02, 2.03]}, "guest_off_its_site_Å": 0.07, "largest_move_of_a_host_atom_Å": 0.2, "the_cell's_moment_μB": 0, "highest_filled_orbital": {"eV": 1.88, "percent_on_the_guest": 53}, "lowest_empty_orbital": {"eV": 3.62, "percent_on_the_guest": 13}}}}}, "structure": {"host": {"relaxed_in": "r²SCAN", "relaxed_by": "our DFT code", "cell": {"a": 3.078, "c": 10.077}, "sites": [["Si", "2a", 0, 0, 0], ["Si", "2b", "1/3", "2/3", 0.2501], ["C", "2a", 0, 0, 0.1874], ["C", "2b", "1/3", "2/3", 0.4381]], "starting_structure": "a calculated one from the Alexandria database"}, "defect_in_r²SCAN": {"supercell_vectors_Å": [[0.0, 0.0, 10.077], [9.233, 5.331, 0.0], [0.0, 10.662, 0.0]], "the_16_nearest_atoms_from_the_guest_by_charge_Å": {"+3": [["C", 0.01, 0.0, 1.91], ["C", 1.57, 0.9, -0.65], ["C", 0.01, -1.81, -0.64], ["C", -1.57, 0.91, -0.64], ["Si", -3.14, -0.03, 0.03], ["Si", -1.59, -2.7, 0.03], ["Si", 1.54, 2.73, 0.03], ["Si", 3.14, -0.03, 0.03], ["Si", 1.6, -2.7, 0.03], ["Si", -1.54, 2.74, 0.03], ["Si", 0.01, -1.78, -2.6], ["Si", -1.54, 0.89, -2.6], ["Si", 0.0, -1.86, 2.55], ["Si", -1.61, 0.93, 2.55], ["Si", 1.55, 0.89, -2.6], ["Si", 1.61, 0.93, 2.55]], "+2": [["C", 0.0, 0.0, 1.94], ["C", 1.58, 0.91, -0.68], ["C", 0.03, -1.84, -0.64], ["C", -1.58, 0.94, -0.64], ["Si", -3.12, -0.02, 0.01], ["Si", -1.58, -2.69, 0.01], ["Si", 3.13, -0.02, 0.02], ["Si", 1.55, 2.72, 0.02], ["Si", 1.58, 0.91, 2.54], ["Si", 0.01, -1.78, -2.58], ["Si", -1.59, 0.91, 2.54], ["Si", 0.0, -1.84, 2.54], ["Si", -1.54, 0.89, -2.58], ["Si", 1.6, -2.7, 0.02], ["Si", -1.54, 2.73, 0.02], ["Si", 1.55, 0.9, -2.59]], "+1": [["C", 1.61, 0.93, -0.66], ["C", 0.0, -1.86, -0.66], ["C", -1.61, 0.93, -0.67], ["C", 0.0, 0.0, 1.98], ["Si", -3.12, -0.01, 0.01], ["Si", -1.57, -2.7, 0.01], ["Si", -1.56, 0.91, 2.54], ["Si", 0.0, -1.81, 2.54], ["Si", 1.55, 2.71, 0.01], ["Si", 3.12, -0.01, 0.01], ["Si", -1.55, 2.71, 0.01], ["Si", 1.57, -2.7, 0.01], ["Si", 1.57, 0.91, 2.54], ["Si", -1.55, 0.9, -2.57], ["Si", 0.0, -1.79, -2.57], ["Si", 1.55, 0.9, -2.57]], "0": [["C", 1.61, 0.93, -0.73], ["C", -0.06, -0.03, 2.01], ["C", -0.03, -1.9, -0.7], ["C", -1.66, 0.92, -0.7], ["Si", 1.51, 0.87, 2.5], ["Si", 1.52, 2.68, -0.04], ["Si", 3.08, -0.02, -0.04], ["Si", -0.05, -1.82, 2.51], ["Si", -1.6, 0.87, 2.51], ["Si", -1.6, 2.68, -0.04], ["Si", 1.52, -2.72, -0.04], ["Si", -1.59, -2.71, -0.04], ["Si", -3.14, -0.02, -0.04], ["Si", 1.52, 0.88, -2.6], ["Si", -1.59, 0.87, -2.58], ["Si", -0.04, -1.81, -2.58]], "-1": [["C", 1.63, 0.94, -0.74], ["C", -0.02, -0.01, 2.04], ["C", -0.03, -1.9, -0.75], ["C", -1.66, 0.93, -0.75], ["Si", 1.53, 0.88, 2.47], ["Si", -0.01, -1.78, 2.47], ["Si", -1.56, 0.88, 2.47], ["Si", 3.09, 0.0, -0.08], ["Si", 1.54, 2.68, -0.08], ["Si", 1.52, -2.7, -0.08], ["Si", -1.58, 2.67, -0.08], ["Si", -1.56, -2.7, -0.08], ["Si", -3.12, 0.0, -0.08], ["Si", 1.54, 0.89, -2.61], ["Si", -0.02, -1.81, -2.6], ["Si", -1.58, 0.88, -2.6]]}}}, "notes": {"on all the methods": ["Charges from +3 to −3 were calculated, in a supercell of 96 atoms whose images lie 10.1 Å apart. There, at one mean-value k-point, away from Γ, VASP relaxed 83 defect structures with PBEsol, and then, with r²SCAN, the best at each charge that the defect held. A relaxation stops, often at its first step in the second functional, once it is predicted to gain under 4 meV more in the first or 8 meV in the second (16 after its first step), and that gain is counted. One that runs out of steps may have up to 50 meV left. The size correction (after Kumagai and Oba) uses a static permittivity of 9.8 to 10.4 by axis. Of the structures in PBEsol, 20 began from random distortions on the reported site, at charges of +3, +2, +1, 0 and −1. Where PBEsol left other forms near the best there, the lowest few were relaxed in r²SCAN too. That stage found no clearly lower state that is counted. Each of two sites of Si had its own search through the charges. The numbers here are for the site Si2, on which the defect costs least in r²SCAN, to within 0.05 eV, at a charge of 0.", "The levels on the other site are only for information, and are from r²SCAN's energies in the first supercell, counted from HSE06's valence-band top. On Si1 it costs 0.02 eV less in mid-gap, and has (+2/+1) at 0.37 eV; (+1/0) at 2.12 eV; (0/−1) at 2.80 eV.", "Only the nearest neighbours are listed, so longer bonds may be left out.", "An element's sites are numbered in the order in which the structure lists them.", "Every value leaves out spin–orbit coupling, which in r²SCAN hardly changes the host's gap. It is strong in the 5d shell of Re, so any level or spin that involves that shell is less sure.", "The host was relaxed with its symmetry kept. On a coarser k-mesh that both codes took, VASP's gap with the supercell's PAW files differs from our DFT code's in HSE06 by +0.004 eV (+0.1%), and in DD-RSH-CAM by +0.027 eV (+0.8%).", "DD-RSH-CAM's share of exact exchange comes from the electronic permittivity in r²SCAN, and wasn't made self-consistent. Fitted to the screening in the random-phase approximation on r²SCAN's bands, its inverse range is 1.45 Å⁻¹.", "The search can still miss a lower structure. In 91 settled defects of a random sample, twelve further random starting structures at each charge that they held lowered the least energy at some Fermi level by over 0.1 eV in 11, in r²SCAN's first supercell. The median of those falls was 0.4 eV (17% of the gap), and the largest 1.9 eV. Counting unstable charges too, 27 of 424 states fell by over 0.1 eV. This record's values include no such further random structures.", "To scale any error here, 0.1 eV is 3.2% of this crystal's gap in HSE06. The tests and other runs of ours that the methods' notes cite mostly used earlier builds of the programs."], "on r²SCAN": ["Aligned by the mean electrostatic potential, HSE06's valence-band top lies 0.48 eV below r²SCAN's, and its conduction-band bottom 0.05 eV above r²SCAN's, whose gap is 2.61 eV with the supercell's settings. Unless it is said below, a deep level stays put while those edges move, so its depth changes by that edge's shift.", "With r²SCAN, VASP also relaxed the states that are stable or nearly so in a larger supercell, of 184 atoms whose images lie 13.0 Å apart, and corrected them likewise. That changed their energies by −0.09 eV at +3, −0.05 eV at +2, −0.05 eV at +1, −0.03 eV at 0 and −0.08 eV at −1. The results include those changes, while the structures and the relaxation that follows a capture are the first cell's. Any other charge takes the change of the nearest one that was repeated. Counting from the valence-band top, the first cell alone gave (+3/+2) at 0.02 eV; (+2/+1) at 0.39 eV; (+1/0) at 2.05 eV; (0/−1) at 2.72 eV.", "At a charge of +3, it has 4 C at 1.92 Å, where Si had 4 C at 1.89 Å. At a charge of +2, with one unpaired electron and 82% of the atoms' spin on one Re, it has 4 C at 1.94 Å, where Si had 4 C at 1.89 Å. At a charge of +1, with two unpaired electrons and 84% of the atoms' spin on one Re, it has 4 C at 1.98 Å, where Si had 4 C at 1.89 Å. At a charge of 0, with one unpaired electron and 85% of the atoms' spin on one Re, it has 4 C at 1.99 to 2.02 Å, where Si had 4 C at 1.89 Å. At a charge of −1, it has 4 C at 2.03 Å, where Si had 4 C at 1.89 Å.", "At a charge of 0 the defect can capture a hole from the valence-band top, which frees 2.08 eV. The atoms then move, by 0.9 amu^½ Å in mass-weighted distance, and give 0.25 eV to phonons, so the emission peaks at 1.82 eV. Of that relaxation, 0.09 eV is the correction for the cell's size, mostly for the ions' polarisation beyond it. The motion and its forces are only those within the cell. By the forces that set off that motion, the phonons' mean energy is 83 meV, and so the Huang–Rhys factor is 3.0. That makes the band 0.34 eV wide at half its height in the cold, and 0.35 eV at 300 K. The two states' parabolas cross 3.3 eV up, which is the classical barrier to capture without light. Any error in HSE06's gap passes into these energies. Stiff modes rule the phonons' mean energy, so the Huang–Rhys factor is a lower bound. This isn't the light of a transition within Re's own d or f shells, which wasn't calculated. In our tests of an earlier version of this method in GaN, emission peaks were 0.15 to 0.9 eV too low, or 4 to 26% of its gap.", "Where Re has a partly filled d or f shell, its levels are less sure, since r²SCAN misplaces such a shell. That near the valence-band top, and at so high a charge, (+3/+2) may not lie in the gap at all, given the error of the correction for the cell's size.", "With the Fermi level at the valence-band top, the formation energy is 14.83 eV at a charge of −3. By these runs that charge is never stable, and in a larger cell the defect may not keep it.", "The size correction reaches 1.7 eV in the first supercell, so the energy at a charge of +3 is less sure. The level (+3/+2) lies inside r²SCAN's own valence band, and would leave the gap if it moved with that edge to HSE06's. The level (+2/+1) lies inside r²SCAN's own valence band, and would leave the gap if it moved with that edge to HSE06's. HSE06 often makes so wide a gap too narrow, by a few tenths of an eV or, in the widest, by over 2 eV, so levels may lie further from one edge or both than is given, and one just inside the true gap may be missed. The edges' error also passes into the formation energies of charged states, and of those with a shallow or localised carrier.", "The chemical potentials rest on energies at 0 K in r²SCAN, by our DFT code, of the elements, the host and any competing phases, each relaxed within its symmetry and searched for lower magnetic states in small cells. Those phases were picked from lists of known and predicted crystals by earlier calculations and learned potentials' estimates, so one may have been missed. Unmeasured cells that seem to be only the host with a little of the guest weren't counted."], "on HSE06": ["Our DFT code then relaxed the perfect cell and nine of the defect's structures in HSE06, on the same lattice. The perfect cell's atoms hardly moved. The valence-band top and the gap of 3.14 eV are HSE06's by our DFT code for the crystal's own cell, whose atoms were relaxed likewise, but on a k-mesh and with its symmetry kept. That hardly changed the gap.", "At each structure's end our DFT code searched for a lower electronic state, with the net spin free. The atoms were held in that search, so it can miss a state that is lower only once they have moved. For the states that count it found none more than 0.03 eV lower.", "With r²SCAN, VASP also relaxed the states that are stable or nearly so in a larger supercell, of 184 atoms whose images lie 13.0 Å apart, and corrected them likewise. That changed their energies by −0.09 eV at +3, −0.05 eV at +2, −0.05 eV at +1, −0.03 eV at 0 and −0.08 eV at −1. HSE06 wasn't run in that cell, and its energies at those charges are given the same changes. Any other charge takes the change of the nearest one that was repeated.", "As the Fermi level rises through the gap, the defect's charge goes from +2 to +1, then 0, then −1. (+2/+1) lies 0.24 eV above the valence-band top and 2.90 eV below the conduction-band bottom. (+1/0) lies 1.93 eV above the valence-band top and 1.21 eV below the conduction-band bottom. (0/−1) lies 2.61 eV above the valence-band top and 0.53 eV below the conduction-band bottom.", "Counting from the valence-band top, the study from r²SCAN's energies, in the same gap, has (+3/+2) at 0.05 eV; (+2/+1) at 0.39 eV; (+1/0) at 2.08 eV; (0/−1) at 2.67 eV.", "At a charge of +2, with one unpaired electron and 65% of the atoms' spin on one Re, it has 4 C at 1.93 Å, where Si had 4 C at 1.89 Å. At a charge of +1, with two unpaired electrons and 68% of the atoms' spin on one Re, it has 4 C at 1.98 Å, where Si had 4 C at 1.89 Å. At a charge of 0, with one unpaired electron and 71% of the atoms' spin on one Re, it has 4 C at 1.97 to 2.00 Å, where Si had 4 C at 1.89 Å. At a charge of −1, it has 4 C at 2.02 Å, where Si had 4 C at 1.89 Å.", "The defect's own relaxation in HSE06 gained 0.03 eV at +3, 0.01 eV at +2, 0.00 eV at +1, 0.01 eV at 0, 0.01 eV at −1, 0.01 eV at −2 and 0.01 eV at −3.", "At a charge of 0 the defect can capture a hole from the valence-band top, which frees 1.93 eV. The atoms then move, by 0.8 amu^½ Å in mass-weighted distance, and give 0.26 eV to phonons, so the emission peaks at 1.67 eV. Of that relaxation, 0.10 eV is the correction for the cell's size, mostly for the ions' polarisation beyond it. The motion and its forces are only those within the cell. By the forces that set off that motion, the phonons' mean energy is 86 meV, and so the Huang–Rhys factor is 3.1. That makes the band 0.35 eV wide at half its height in the cold, and 0.37 eV at 300 K. The two states' parabolas cross 2.6 eV up, which is the classical barrier to capture without light. Any error in HSE06's gap passes into these energies. Stiff modes rule the phonons' mean energy, so the Huang–Rhys factor is a lower bound. This isn't the light of a transition within Re's own d or f shells, which wasn't calculated. This hybrid's light, as it's calculated here, wasn't checked against measurement.", "Where Re has a partly filled d or f shell, its levels are less sure, since its starting structures and spins come from semilocal functionals, and a hybrid too can misplace such a shell. That near the valence-band top, and at so high a charge, (+2/+1) may not lie in the gap at all, given the error of the correction for the cell's size.", "HSE06 often makes so wide a gap too narrow, by a few tenths of an eV or, in the widest, by over 2 eV, so levels may lie further from one edge or both than is given, and one just inside the true gap may be missed."], "on DD-RSH-CAM": ["Our DFT code then relaxed the perfect cell and nine of the defect's structures in DD-RSH-CAM, on the same lattice. The perfect cell's atoms hardly moved. The valence-band top and the gap of 3.34 eV are DD-RSH-CAM's by our DFT code for the crystal's own cell, whose atoms were relaxed likewise, but on a k-mesh and with its symmetry kept. That hardly changed the gap. DD-RSH-CAM's share of exact exchange falls from 100% at short range to 15% at long range, which is the inverse of the crystal's electronic permittivity, and is half way between at 0.3 Å.", "At each structure's end our DFT code searched for a lower electronic state, with the net spin free. The atoms were held in that search, so it can miss a state that is lower only once they have moved. For the states that count it found none more than 0.03 eV lower.", "With r²SCAN, VASP also relaxed the states that are stable or nearly so in a larger supercell, of 184 atoms whose images lie 13.0 Å apart, and corrected them likewise. That changed their energies by −0.09 eV at +3, −0.05 eV at +2, −0.05 eV at +1, −0.03 eV at 0 and −0.08 eV at −1. DD-RSH-CAM wasn't run in that cell, and its energies at those charges are given the same changes. Any other charge takes the change of the nearest one that was repeated.", "As the Fermi level rises through the gap, the defect's charge goes from +2 to +1, then 0, then −1. (+2/+1) lies 0.26 eV above the valence-band top and 3.07 eV below the conduction-band bottom. (+1/0) lies 2.08 eV above the valence-band top and 1.26 eV below the conduction-band bottom. (0/−1) lies 2.73 eV above the valence-band top and 0.60 eV below the conduction-band bottom.", "Counting from the valence-band top, the study from r²SCAN's energies, in HSE06's gap of 3.1 eV, has (+3/+2) at 0.05 eV; (+2/+1) at 0.39 eV; (+1/0) at 2.08 eV; (0/−1) at 2.67 eV. That puts (+3/+2) 3.08 eV, (+2/+1) 2.75 eV, (+1/0) 1.06 eV and (0/−1) 0.47 eV below HSE06's conduction-band bottom.", "At a charge of +2, with one unpaired electron and 68% of the atoms' spin on one Re, it has 4 C at 1.93 Å, where Si had 4 C at 1.89 Å. At a charge of +1, with two unpaired electrons and 70% of the atoms' spin on one Re, it has 4 C at 1.98 Å, where Si had 4 C at 1.89 Å. At a charge of 0, with one unpaired electron and 73% of the atoms' spin on one Re, it has 4 C at 1.97 to 2.00 Å, where Si had 4 C at 1.89 Å. At a charge of −1, it has 4 C at 2.02 Å, where Si had 4 C at 1.89 Å.", "The defect's own relaxation in DD-RSH-CAM gained 0.03 eV at +3, 0.01 eV at +2, 0.00 eV at +1, 0.01 eV at 0, 0.01 eV at −1, 0.01 eV at −2 and 0.01 eV at −3.", "At a charge of 0 the defect can capture a hole from the valence-band top, which frees 2.08 eV. The atoms then move, by 0.8 amu^½ Å in mass-weighted distance, and give 0.26 eV to phonons, so the emission peaks at 1.82 eV. Of that relaxation, 0.10 eV is the correction for the cell's size, mostly for the ions' polarisation beyond it. The motion and its forces are only those within the cell. By the forces that set off that motion, the phonons' mean energy is 85 meV, and so the Huang–Rhys factor is 3.0. That makes the band 0.35 eV wide at half its height in the cold, and 0.36 eV at 300 K. The two states' parabolas cross 3.2 eV up, which is the classical barrier to capture without light. Any error in DD-RSH-CAM's gap passes into these energies. Stiff modes rule the phonons' mean energy, so the Huang–Rhys factor is a lower bound. This isn't the light of a transition within Re's own d or f shells, which wasn't calculated. This hybrid's light, as it's calculated here, wasn't checked against measurement.", "Where Re has a partly filled d or f shell, its levels are less sure, since its starting structures and spins come from semilocal functionals, and a hybrid too can misplace such a shell. That near the valence-band top, and at so high a charge, (+2/+1) may not lie in the gap at all, given the error of the correction for the cell's size."]}, "run_times": ["HSE06 single point, with a search for lower states, in our DFT code (96 atoms): 147 s on 8 vCPUs (AMD EPYC).", "HSE06 relaxation, with a search for lower states, in our DFT code, 2 runs (96 atoms): 65 to 520 s each on 8 vCPUs (AMD EPYC).", "HSE06 band edges of the host in our DFT code, 2 runs (8 atoms): 6 to 9 s each on 16 vCPUs (AMD EPYC).", "HSE06 relaxation of the host's own cell in our DFT code (8 atoms): 11 s on 8 vCPUs (AMD EPYC).", "HSE06 relaxation, with a search for lower states, in our DFT code, 8 runs (96 atoms): 15 to 34 s each on one H200.", "DD-RSH-CAM single point, with a search for lower states, in our DFT code (96 atoms): 237 s on 8 vCPUs (AMD EPYC).", "DD-RSH-CAM relaxation, with a search for lower states, in our DFT code, 2 runs (96 atoms): 75 to 246 s each on 8 vCPUs (AMD EPYC).", "DD-RSH-CAM band edges of the host in our DFT code, 2 runs (8 atoms): 7 to 9 s each on 16 vCPUs (AMD EPYC).", "DD-RSH-CAM relaxation of the host's own cell in our DFT code (8 atoms): 19 s on 8 vCPUs (AMD EPYC).", "DD-RSH-CAM relaxation, with a search for lower states, in our DFT code, 8 runs (96 atoms): 20 to 68 s each on one H200.", "HSE06 single point, with a search for lower states, in our DFT code (96 atoms): 14 s on one H200.", "DD-RSH-CAM single point, with a search for lower states, in our DFT code (96 atoms): 20 s on one H200.", "HSE06 single point of a reference in our DFT code, 2 runs (2 atoms): 7 to 100 s each on 8 vCPUs (AMD EPYC, Intel Xeon).", "r²SCAN single point, with a search for lower states, in our DFT code, 6 runs (96 atoms): 53 to 166 s each on 8 vCPUs (AMD EPYC, Intel Xeon).", "r²SCAN single point of a reference in our DFT code, 2 runs (2 atoms): 2 to 13 s each on 8 vCPUs (AMD EPYC, Intel Xeon).", "G₀W₀ of the host in our DFT code (8 atoms): 13 s on 16 vCPUs (Intel Xeon).", "G₀W₀ of a doped supercell in our DFT code, 2 runs (96 atoms): 65 to 66 s each on 16 vCPUs (Intel Xeon)."]}